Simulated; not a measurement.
{"formula": "InP", "space_group": "F-43m", "property": "the electronic and static permittivities, Born charges and optical vibrations at Γ", "method": {"name": "the dielectric response, starting from the crystal as relaxed in PBEsol", "program": "our DFT code", "run_in": "PBEsol", "as_run": ["Our DFT code calculated the response to a field and the vibrations at Γ by perturbation theory in PBEsol, for the relaxed crystal. The k-mesh may be coarse for the vibrations. It wasn't refined further, since a small error in their forces would change the static permittivity by under 4%."], "by_quantity": ["birefringence: PBEsol, of the electrons alone, at long wavelengths; in size", "refractive index: PBEsol, of the electrons alone, at long wavelengths"], "in_general": "Perturbation theory gives the electronic permittivity and, except in most magnets, the Born charges. Where it can't take the ground state's functional, another stands in. Harmonic vibrations give the ions' part. Against measurements, r²SCAN's electronic permittivity was typically 5% off (HSE06's 2%), at worst 31% high or 66% low, and the top frequency 3%. Across 120 crystals, r²SCAN's static permittivity was typically 4% off below 20, and 21% above. Our DFT code gives the electrons' response and force constants. A repeat uses VASP. Our own scripts take slopes where runs give only forces or Berry phases, impose symmetry and sum rules, find the modes, and apply Gonze and Lee's formulas.", "caveats": ["In our tests r²SCAN's ε∞ was 7% above measurement in GaAs, but 29% in Cu₂O, whose band edge has d states."]}, "caution": "Some of these results are doubtful; see the notes after them.", "structure": {"cell": {"a": 5.878}, "sites": [["In", "4a", 0, 0, 0], ["P", "4c", 0.25, 0.25, 0.25]], "relaxed_in": "PBEsol", "starting_structure": "a measured one from the Crystallography Open Database"}, "values": {"electronic_permittivity": 11.56, "static_permittivity": 14.4, "refractive_index": 3.4, "birefringence": 0, "lowest_optical_vibration_at_Γ_in_cm⁻¹": 296, "highest_vibration_at_Γ_without_the_longitudinal_shift_in_cm⁻¹": 296, "highest_vibration_at_Γ_with_the_longitudinal_shift_in_cm⁻¹": 331}, "notes_on_the_results": {"notes": ["Our DFT code calculated the response to a field and the vibrations at Γ by perturbation theory in PBEsol, for the relaxed crystal. The k-mesh may be coarse for the vibrations. It wasn't refined further, since a small error in their forces would change the static permittivity by under 4%.", "Electronic permittivity ε∞, with the ions held: 11.56. Well below the gap and above the vibrations, the mean gives a refractive index of 3.400. In PBEsol, whose gaps are usually too narrow, the least direct gap is only 0.57 eV, so the index and the figures that follow from it may be too large. In our tests r²SCAN's ε∞ was 7% above measurement in GaAs, but 29% in Cu₂O, whose band edge has d states.", "Born charges in e, as means over directions: In +2.52, P −2.52.", "Static permittivity, with the ions free and the cell held: 14.4. The ions' part comes from the vibration at 296 cm⁻¹, whose kinetic energy is 79% P and 21% In.", "Optical vibrations at Γ, without the longitudinal shift, in cm⁻¹: 296* (×3). Those marked * are infrared-active. With the field that a long polar wave brings, the highest frequency in any direction is 331 cm⁻¹."], "on_the_method": {"caveats": ["In PBEsol, whose gaps are usually too narrow, the least direct gap is only 0.57 eV, so the index and the figures that follow from it may be too large."]}}, "run_times": {"this_calculation": ["Our DFT code, PBEsol DFPT Γ-point phonons, permittivity and Born charges with their ground state (2 atoms, 9×9×9 k-mesh, 12×12×12 non-uniform k-mesh for the field's response in a reduced basis): 19 s on 4 vCPUs (Intel Xeon)."]}}